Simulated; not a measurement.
{"formula": "Ni2MnSn", "space_group": "Fm-3m", "property": "relaxed structure and ground state", "method": {"name": "rev-vdW-DF2", "program": "VASP 6.6.1", "in_general": "The crystal is relaxed with density functional theory in VASP, a plane-wave PAW code, using rev-vdW-DF2, a nonlocal van der Waals functional, with spin. DFT starts from a learned potential's guess (PET-MAD or PET-OMat) where that lies near the starting structure, and from the starting structure too where the guess goes far. A few collinear magnetic orders are tried wherever a moment survives, and the relaxation keeps the starting symmetry unless such an order lowers it. All this is at 0 K, for perfectly ordered crystals, without zero-point energy, spin–orbit coupling or a Hubbard U. VASP gives the energies, forces and stresses, and our own optimiser moves the atoms and the cell, with the stress corrected for the finite cutoff.", "caveats": ["This functional's exchange is a GGA's, which makes a magnetic insulator's gap far too narrow, or closes it. In our test rev-vdW-DF2 gave NiCl₂ 1.0 eV, where HSE06 gave 4.2."]}, "notes": ["This functional's exchange is a GGA's, which makes a magnetic insulator's gap far too narrow, or closes it. In our test rev-vdW-DF2 gave NiCl₂ 1.0 eV, where HSE06 gave 4.2."], "structure": {"cell": {"a": 6.015}, "sites": [["Ni", "8c", 0.25, 0.25, 0.25], ["Mn", "4a", 0, 0, 0], ["Sn", "4b", 0.5, 0.5, 0.5]], "relaxed_in": "rev-vdW-DF2", "starting_structure": "a measured one from the Crystallography Open Database", "before_relaxation": {"space_group": "Fm-3m", "cell": {"a": 6.06}, "sites": [["Ni", "8c", 0.25, 0.25, 0.25], ["Mn", "4a", 0, 0, 0], ["Sn", "4b", 0.5, 0.5, 0.5]]}}, "values": {"volume_Å3_per_atom": 13.6, "density_g_per_cm3": 8.88, "formation_energy_eV_per_atom": -0.159, "band_gap_eV": 0.0, "magnetic_order": "ferromagnetic", "net_spin_moment_μB_per_formula_unit": 4.02, "largest_atomic_spin_moment_μB": 3.48}, "measured": ["Measured at an unlisted temperature: a = 6.060 Å (Physica Status Solidi, Sectio A: Applied Research 76, K117, 1983; COD 1537755). The relaxed volume is 2.2% smaller."], "notes_on_the_results": {"notes": ["Relaxed Ni₂MnSn: space group Fm-3m, 4 atoms in the primitive cell, 13.60 Å³ per atom, 8.88 g/cm³", "Neighbours: Ni has 4 Sn at 2.60 Å, 4 Mn at 2.60 Å and 6 Ni at 3.01 Å. Mn has 8 Ni at 2.60 Å and 6 Sn at 3.01 Å. Sn has 8 Ni at 2.60 Å and 6 Mn at 3.01 Å.", "Formation energy: −0.159 eV per atom, from ferromagnetic fcc Ni (space group Fm-3m), antiferromagnetic γ-Mn (space group I4/mmm, not its usual form) and grey Sn (space group Fd-3m).", "Magnetism: ferromagnetic, with a net moment of 4.02 μB per formula unit (μ₀M = 0.860 T). The moments within atomic spheres, whose radii are about 0.4 of each atom's shortest bond and so grow with it, are Ni 0.23, Mn 3.48 μB.", "This is the lowest state found from five collinear starts. On the structure relaxed from parallel spins, rougher runs with fewer k-points give the states these energies in meV per Mn, by the share of Mn–Mn pairs that are opposed: parallel, 0; 1/4 at 4.25 Å and half at 6.01 Å, +52; 2/3 at 4.25 Å and 1/3 at 6.01 Å, +60; half at 4.25 Å and all at 6.01 Å, +70. With each relaxed and with the full k-points, the best other state of short period lies 69 meV per Mn higher. An order that turns over less often, as with two layers up and two down, or unevenly, as with one spin in four, lies closer to parallel spins, at +52 meV per Mn in the rougher runs, but isn't counted as the best other state. The list leaves out further states, from +85 up.", "Band gap (rev-vdW-DF2): none, so it is a metal. The density of states at the Fermi level, averaged over about 0.1 eV, is 0.64 per eV per atom. Its spin polarisation is 28%, in favour of the minority spin."]}, "run_times": {"this_calculation": ["VASP, rev-vdW-DF2 single point, 6 runs (spin-polarised): from 19 s (4 atoms, 5×5×5 k-mesh, light settings) to 4.5 min (8 atoms, 500 k-points) on 16 vCPUs, summing to 11 min.", "VASP, rev-vdW-DF2 single point, 2 runs (16 atoms, 128 k-points, spin-polarised, light settings): 4.5 to 4.8 min each on 32 vCPUs (AMD EPYC).", "The learned potential PET-OMat, finite-difference Hessian to precondition DFT's relaxation, 3 runs: from 10 s (4 atoms) to 10 s (8 atoms) on 4 vCPUs (AMD EPYC), summing to 30 s.", "VASP, rev-vdW-DF2 relaxation, 3 runs (spin-polarised): from 2.2 min (4 atoms, 7×7×7 k-mesh, 3 steps) to 7.6 min (8 atoms, 196 k-points, 4 steps) on 16 vCPUs, summing to 14 min.", "VASP, rev-vdW-DF2 single point with band energies (4 atoms, 2,000 k-points, bands at 83 k-points, spin-polarised): 1.9 min on 16 vCPUs (AMD EPYC).", "Together these used 12 vCPU-hours."]}}